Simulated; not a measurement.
{"formula": "YInS3", "space_group": "Ama2", "property": "second-order optical susceptibility", "method": {"name": "r²SCAN perturbation theory to third order, for the electrons at low frequency with the ions held, on the structure from r²SCAN+rVV10", "program": "The DFT code, with our own scripts for the figures over directions", "known_error": "In our tests on 17 crystals with gaps over 1.5 eV in r²SCAN, a main entry was typically 15% from the one measured with infrared light and at worst 3 times it, in NaNO₂, and small entries were far rougher."}, "notes": ["The response has local fields but no excitons, and keeps r²SCAN's own gap, which is about 2.5 eV on its k-mesh, though a mesh can miss the band edges.", "d is half of χ⁽²⁾, in Voigt's notation with x, y and z along a, b and c. Symmetry, and Kleinman's at low frequency, gives the entries that aren't listed, and all change sign in the inverted crystal.", "A powder's d is Kurtz and Perry's root mean square over orientations, which ignores phase matching. The largest d is a size, without its sign.", "The remaining notes are on the crystal's structure and ground state.", "The gap in r²SCAN+rVV10 is typically 20 to 30% too narrow, by our tests."], "caution": "The crystal's structure or ground state is in some doubt; see the notes after the results.", "values": {"powder_d_pm_per_V": 8.66, "largest_d_with_pump_and_harmonic_polarised_alike_pm_per_V": 12.8, "light_polarised_for_that_d": "along c", "d_pm_per_V": {"d33": -12.8, "d31": 12.1, "d32": 2.7}, "refractive_indices_for_light_polarised": {"along a": 2.334, "along b": 2.059, "along c": 2.351}, "miller_ratio_pm_per_V": 0.128}, "structure": {"cell": {"a": 4.044, "b": 20.574, "c": 6.527}, "sites": [["Y", "4b", 0.25, 0.1706, 0], ["In", "4b", 0.25, 0.3838, 0.0576], ["S", "4b", 0.25, 0.0697, 0.7198], ["S", "4b", 0.25, 0.2763, 0.2554], ["S", "4b", 0.25, 0.3911, 0.6892]], "relaxed_in": "r²SCAN+rVV10", "starting_structure": "a guess, made by putting other elements into a known structure and scaling its cell"}, "ground_state": {"method": "r²SCAN+rVV10", "program": "dft", "energy_above_hull_meV_per_atom": 71, "magnetic_order": "none"}, "notes_on_the_results": {"notes": ["Miller's ratio is the powder's d over the cube of the mean linear susceptibility. The run bounds its own numerical error at 0.01 pm/V in an entry of d.", "The remaining notes are on the crystal's structure and ground state.", "In a separate calculation of its elastic constants at 0 K, a strain lowered the structure's energy, so it came out mechanically unstable. These values are for it undistorted."]}, "run_times": {"this_property": ["r²SCAN DFPT Raman tensors and χ⁽²⁾ with their ground state (10 atoms, 36 k-points, 243-point k-mesh for the density and further k-points of its own for the field's response): 2.8 min on 16 vCPUs (Intel Xeon)."]}}